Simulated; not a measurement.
{"formula": "TiNbO4", "space_group": "Cm", "property": "band gap", "method": {"name": "HSE06, without phonons or spin–orbit coupling", "program": "dft", "known_error": "In our tests on seven magnetic oxides of Ti or V, HSE06's gap was 0.9 to 2.2 eV wider than the measured one."}, "notes": ["Those differ slightly, which adds to the error of any difference between the runs, and can by itself fail a check.", "Whether the gap is direct is judged in the zone of the magnetic cell, which is twice as large as the crystal's primitive cell and folds its bands.", "HSE06 can hold up moments and open a false gap in a compound that is really a metal, as many with one d electron or a mixed valence are.", "The remaining notes are on the crystal's structure and ground state.", "r²SCAN+U can choose the wrong magnetic order, or give one to a crystal that really has none.", "A U can give moments to a compound with one d electron that really has none, as it does the metal SrVO₃, and VO₂, whose ions really pair."], "caution": "The crystal's structure or ground state is in some doubt; see the notes after the results.", "structure": {"cell": {"a": 9.013, "b": 6.693, "c": 7.34, "beta": 114.04}, "sites": [["Ti", "2a", 0, 0, 0], ["Ti", "2a", 0.0253, 0, 0.5323], ["Ti", "2a", 0.3361, 0, 0.8514], ["Nb", "2a", 0.3507, 0, 0.3555], ["Nb", "2a", 0.6659, 0, 0.6626], ["Nb", "2a", 0.68, 0, 0.1699], ["O", "2a", 0.1009, 0, 0.8149], ["O", "2a", 0.2364, 0, 0.544], ["O", "2a", 0.4452, 0, 0.1577], ["O", "2a", 0.5768, 0, 0.8822], ["O", "2a", 0.7672, 0, 0.4767], ["O", "2a", 0.9038, 0, 0.2194], ["O", "4b", -0.0061, 0.2832, 0.5157], ["O", "4b", 0.1651, 0.1996, 0.1744], ["O", "4b", 0.3421, 0.3012, 0.8527]], "relaxed_in": "r²SCAN+U (U = 1.4 eV on Ti)", "starting_structure": "a calculated one from the Alexandria database"}, "values": {"band_gap_eV": 0.8, "gap_type": "indirect", "least_direct_gap_eV": 0.85, "sizes_of_the_largest_moments_within_atomic_spheres_μB": {"Ti": 0.6}}, "ground_state": {"method": "r²SCAN+U", "program": "dft", "energy_above_hull_meV_per_atom": 24, "band_gap_eV": 0.15, "magnetic_order": "antiferromagnetic"}, "notes_on_the_results": {"notes": ["The remaining notes are on the crystal's structure and ground state.", "The crystal lies 24 meV per atom above another structure of this formula, one from Alexandria in space group C2/m."]}, "run_times": {"this_property": ["HSE06 single point with band energies, 2 runs (36 atoms, 20 k-points, spin-polarised): 5.7 min (bands at 8 k-points) and 6.0 min (bands at 7 k-points) on 16 vCPUs (AMD EPYC).", "PBEsol+U single point, 2 runs (36 atoms, 12 k-points, spin-polarised): 27 to 55 s each on 4 vCPUs (AMD EPYC).", "PBEsol+U search for the lowest filling of the orbitals (36 atoms, 12 k-points, spin-polarised, light settings): 3.5 min on 4 vCPUs (AMD EPYC).", "HSE06 single point with band energies (36 atoms, 20 k-points, bands at 8 k-points, spin-polarised): 25 min on 16 vCPUs (AMD EPYC).", "Together these used 10 vCPU-hours."]}}